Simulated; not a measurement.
{"formula": "YCoPdGe2", "space_group": "I-4m2", "property": "band gap", "method": {"name": "HSE06, without phonons or spin–orbit coupling", "program": "dft", "known_error": "In our tests HSE06 closed several narrow gaps, of up to 0.3 eV, and an optical one of 0.75 eV. A zero can also be false where the real crystal has a lower symmetry."}, "notes": ["The remaining notes are on the crystal's structure and ground state.", "r²SCAN puts the magnetic metals Cr, Fe and Co too low in energy beside many of their compounds, so one that has been made can seem unstable, most of all where that element is among its competing phases.", "r²SCAN can give a metal moments that are too large, or that the real one lacks, and can choose the wrong order."], "structure": {"cell": {"a": 4.118, "c": 10.15}, "sites": [["Y", "2a", 0, 0, 0], ["Co", "2c", 0, 0.5, 0.25], ["Pd", "2d", 0, 0.5, 0.75], ["Ge", "4e", 0, 0, 0.3776]], "relaxed_in": "r²SCAN", "starting_structure": "a calculated one from the Alexandria database"}, "values": {"band_gap_eV": 0.0}, "ground_state": {"method": "r²SCAN", "program": "dft", "energy_above_hull_meV_per_atom": 9, "band_gap_eV": 0.0, "magnetic_order": "antiferromagnetic"}, "run_times": {"this_property": ["HSE06 single point with band energies (10 atoms, 90 k-points, bands at 8 k-points, spin-polarised): 69 s on 16 vCPUs (AMD EPYC).", "HSE06 single point (10 atoms, 90 k-points, spin-polarised): 45 s on 16 vCPUs (AMD EPYC).", "Together these used 30 vCPU-minutes."]}}